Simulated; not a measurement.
{"material": "amorphous SiO₂/largely crystalline HfO₂ with an oxide layer of 75% B and 25% Hg", "family": "dipole layers between amorphous silica and largely crystalline hafnia", "design": {"dopant": "Hg", "codopant": "B", "share": 75}, "added_cations_1e14_per_cm2": {"B": 5.44, "Hg": 1.81}, "method": "Learned potentials made this structure. NEP89 quenched the two films, and PET-MAD relaxed them, and then, with every mass set to 25 u, melted the middle of the stack at 5000 K, held it at 3200 K for 4.5 ps, cooled it to 1400 K in 9 ps and then to 100 K, and relaxed it. r²SCAN at 500 eV (PAW, Γ point, dipole correction) then relaxed it for up to 12 steps, towards 0.12 eV/Å. Atoms tagged 0 stayed where the potentials put them, and those tagged 2 moved as one body. The undoped stacks' and crystalline oxides' values were calculated beforehand in the DFT code, with the same PAW files. A threshold shift is the vacuum step of a blank, which is the same stack with a layer of HfO₂, less this stack's.", "check_against_measurements": "This method missed its check: for six elements, differences between mean shifts were 0.32 V off, where 0.25 was allowed and predicting no change gives 0.44. That supports a large change's direction, and not its size. The other quantities are unchecked. No measured shift was compared for B. No measured shift was compared for Hg.", "limits": "There is no silicon channel, gate metal or fixed charge, and the layer was put at the interface by hand. The potentials have no explicit long-range electrostatics. PET-MAD's energies favour large dipoles more than r²SCAN's do, so it probably exaggerates differences between layers. The slab's free faces can set its gap. The melt's height is fixed by an assumed volume for each oxide, which the added thickness mostly repeats.", "note": "This is one small glass. Its step scatters from glass to glass by 0.6 to 1.2 V, depending on the layer, so only the mean of many is a prediction. A state's shares are as the DFT code divides it among the atoms, and another division would give other shares.", "zero_of_the_shifts": "The blank only adds HfO₂ to HfO₂, which should shift nothing, yet its vacuum step lies 0.26 ± 0.05 V from that of the stack with no layer, for an unknown cause. So the zero of these shifts is unsure by about that much, and those from the blank were mostly more negative than the measured ones.", "threshold_shift_of_all_cells_V": {"mean": -0.563, "standard_error": 0.1, "cells": 96, "mean_from_the_stack_with_no_layer": -0.303}, "r2SCAN": {"vacuum_step_hafnia_less_silica_eV": -1.745, "slab_gap_eV": 3.832, "highest_filled_state_shares": {"O": 0.94, "Si": 0.0, "Hf": 0.04, "B": 0.01, "Hg": 0.01}, "lowest_empty_state_shares": {"O": 0.45, "Si": 0.0, "Hf": 0.12, "B": 0.03, "Hg": 0.39}, "threshold_shift_V": 0.575, "largest_force_left_eV_per_angstrom": 0.072, "dopants": {"B": {"effective_coordination_number": 3.07, "oxygen_bond_angstrom": 1.393, "share_of_its_oxygens_on_Si": 0.07, "share_of_its_oxygens_on_Hf": 0.67}, "Hg": {"effective_coordination_number": 2.11, "oxygen_bond_angstrom": 2.038, "share_of_its_oxygens_on_Si": 0.25, "share_of_its_oxygens_on_Hf": 0.5}}, "Si_O_Si_bridges": 47, "oxygens_on_one_Si": 2, "O_O_bonds": 0}, "structure_from_the_learned_potentials": {"cell_angstrom": [10.5, 10.5, 29.0], "elements": "O O O O O Si Si O O O O O O O Si O O Si O O O Si Si Si Si O O Si O O O Si O Si O O O O O O O Si O O O Si O Si O O Si Si O O Si O Si O O Si Si O O O Si O Si O O Si O Si Hf Hf Hf Hf Hf O O O O Hf O O Hf O Hf Hf Hf O O O O Hf O Hf O O O O O O O O O O O O O O O Hf Hf O Hf O Hf O O O Hf O Hf O O O O Hf O Hf O Hf Hf Hf O O O O O O O O O Hf B O B B O O O O O O O O B O B B O Hg Hg", "tags": "1110111100111110000111101000101100000110110110000100000100101100011000012121212121222121221112221112222122112112122122121111221111112122122122111111111111111111111", "positions_angstrom": [[2.919, 8.502, 13.486], [2.404, 8.063, 10.848], [2.208, 4.77, 10.205], [6.349, 4.383, 5.924], [7.101, 8.925, 9.532], [3.124, 7.509, 12.196], [2.0, 4.712, 11.813], [4.698, 7.342, 11.776], [3.03, 7.819, 6.276], [0.044, 4.913, 8.654], [10.084, 0.293, 10.108], [7.959, 3.844, 12.322], [8.515, 9.749, 11.906], [5.846, 5.076, 11.538], [1.947, 0.746, 11.511], [4.617, 9.996, 6.444], [5.6, 1.878, 5.93], [1.66, 4.864, 8.71], [2.139, 3.711, 7.678], [2.324, 6.13, 12.514], [7.374, 7.38, 11.601], [6.552, 3.616, 11.598], [2.486, 9.047, 9.576], [7.954, 4.515, 6.188], [5.995, 6.611, 11.107], [3.749, 8.804, 8.625], [10.024, 2.492, 7.61], [2.183, 3.877, 6.057], [6.622, 2.946, 10.097], [4.959, 3.397, 8.003], [0.795, 10.375, 12.308], [10.335, 2.9, 11.363], [3.728, 3.622, 5.627], [8.817, 10.15, 6.324], [9.662, 0.844, 5.592], [1.021, 2.878, 5.462], [1.15, 9.013, 8.622], [5.528, 2.662, 12.472], [6.146, 6.57, 9.479], [2.187, 6.271, 8.115], [0.443, 4.232, 12.104], [4.021, 2.459, 11.904], [5.723, 0.973, 8.402], [9.532, 8.316, 10.015], [2.544, 0.024, 10.205], [6.803, 7.678, 8.475], [1.872, 5.429, 5.649], [10.202, 9.527, 9.106], [5.679, 7.827, 7.306], [3.229, 1.14, 12.437], [5.149, 3.364, 6.375], [10.038, 2.383, 5.982], [9.385, 9.998, 7.825], [8.171, 4.303, 7.803], [5.798, 0.552, 6.82], [4.163, 2.307, 10.275], [9.48, 3.697, 8.551], [8.848, 3.365, 5.442], [9.525, 1.76, 12.234], [4.233, 8.568, 7.111], [8.114, 8.588, 10.797], [9.403, 3.189, 10.074], [7.244, 10.468, 6.441], [8.555, 5.945, 5.671], [9.135, 7.288, 6.391], [3.133, 3.717, 12.374], [5.378, 2.377, 9.195], [8.223, 7.359, 7.75], [0.26, 7.228, 6.568], [1.817, 6.752, 6.604], [8.934, 8.699, 5.589], [9.798, 0.237, 11.722], [0.997, 1.319, 23.122], [5.129, 4.746, 19.531], [3.592, 3.07, 22.037], [0.24, 8.216, 19.435], [8.84, 6.569, 22.014], [6.394, 10.084, 19.786], [2.475, 4.818, 21.742], [6.73, 8.522, 17.931], [7.72, 4.82, 21.729], [10.458, 1.766, 16.097], [4.962, 3.074, 23.511], [7.404, 10.064, 23.547], [6.256, 1.318, 23.133], [6.043, 3.658, 16.755], [3.592, 6.571, 22.034], [7.806, 3.02, 17.945], [8.838, 10.069, 22.013], [2.149, 3.067, 23.558], [8.864, 3.066, 16.099], [4.416, 5.147, 17.646], [9.262, 1.35, 17.845], [6.257, 4.819, 23.131], [10.207, 3.069, 23.489], [1.001, 4.817, 23.124], [6.395, 6.445, 19.363], [1.658, 8.203, 17.86], [3.951, 3.041, 19.903], [5.002, 1.326, 21.552], [5.002, 8.32, 21.55], [7.406, 6.57, 23.545], [2.147, 6.57, 23.551], [9.366, 0.502, 15.01], [7.721, 8.319, 21.726], [10.249, 1.323, 21.532], [9.008, 2.992, 19.848], [1.139, 6.242, 19.276], [10.25, 8.323, 21.534], [9.211, 6.616, 19.942], [1.211, 10.062, 19.539], [6.258, 8.317, 23.129], [8.031, 6.761, 18.17], [7.405, 3.07, 23.547], [1.001, 8.32, 23.122], [3.811, 6.577, 19.82], [3.59, 10.072, 22.034], [4.961, 10.072, 23.506], [3.855, 9.96, 19.712], [2.146, 10.07, 23.555], [2.575, 10.046, 17.824], [4.238, 8.06, 17.654], [5.182, 1.34, 19.371], [6.405, 3.236, 19.427], [10.208, 6.57, 23.488], [4.961, 6.571, 23.51], [0.981, 3.123, 19.173], [5.29, 8.351, 19.456], [1.941, 5.026, 16.79], [2.681, 6.454, 17.965], [8.811, 4.887, 18.034], [10.309, 4.672, 19.462], [8.838, 3.07, 22.014], [0.137, 1.324, 19.412], [2.474, 1.322, 21.739], [10.249, 4.818, 21.536], [7.643, 7.156, 16.25], [2.476, 8.323, 21.741], [5.0, 4.824, 21.551], [1.408, 3.034, 15.587], [10.205, 10.075, 23.488], [7.72, 1.319, 21.736], [5.686, 8.458, 15.73], [7.94, 10.134, 18.377], [4.566, 7.975, 16.292], [6.754, 1.246, 17.968], [8.045, 0.17, 15.236], [2.332, 3.887, 16.13], [9.162, 10.219, 19.942], [3.717, 3.571, 16.012], [3.553, 7.415, 15.524], [7.792, 9.641, 16.173], [1.184, 0.911, 17.442], [2.769, 9.634, 15.684], [1.242, 2.13, 10.996], [7.032, 0.911, 14.711], [3.006, 8.58, 14.865], [9.296, 8.412, 18.116], [6.975, 8.375, 16.355], [4.762, 4.11, 16.744], [4.151, 0.903, 17.612], [8.219, 3.456, 14.245], [5.312, 0.964, 15.852]]}, "structure_after_r2SCAN": {"cell_angstrom": [10.5, 10.5, 29.0], "elements": "O O O O O Si Si O O O O O O O Si O O Si O O O Si Si Si Si O O Si O O O Si O Si O O O O O O O Si O O O Si O Si O O Si Si O O Si O Si O O Si Si O O O Si O Si O O Si O Si Hf Hf Hf Hf Hf O O O O Hf O O Hf O Hf Hf Hf O O O O Hf O Hf O O O O O O O O O O O O O O O Hf Hf O Hf O Hf O O O Hf O Hf O O O O Hf O Hf O Hf Hf Hf O O O O O O O O O Hf B O B B O O O O O O O O B O B B O Hg Hg", "tags": "1110111100111110000111101000101100000110110110000100000100101100011000012121212121222121221112221112222122112112122122121111221111112122122122111111111111111111111", "positions_angstrom": [[3.005, 8.393, 13.283], [2.355, 7.895, 10.729], [2.229, 4.688, 10.188], [6.349, 4.383, 5.924], [7.086, 8.901, 9.555], [3.146, 7.366, 12.032], [2.031, 4.608, 11.792], [4.709, 7.244, 11.608], [3.03, 7.819, 6.276], [0.044, 4.913, 8.654], [10.108, 0.255, 10.142], [7.988, 3.787, 12.306], [8.557, 9.665, 11.912], [5.884, 5.001, 11.508], [2.003, 0.674, 11.536], [4.617, 9.996, 6.444], [5.6, 1.878, 5.93], [1.66, 4.864, 8.71], [2.139, 3.711, 7.678], [2.348, 6.03, 12.467], [7.398, 7.309, 11.572], [6.587, 3.547, 11.586], [2.478, 8.987, 9.559], [7.954, 4.515, 6.188], [6.046, 6.521, 11.045], [3.749, 8.804, 8.625], [10.024, 2.492, 7.61], [2.183, 3.877, 6.057], [6.65, 2.9, 10.078], [4.959, 3.397, 8.003], [0.848, 10.31, 12.327], [10.392, 2.813, 11.324], [3.728, 3.622, 5.627], [8.817, 10.15, 6.324], [9.662, 0.844, 5.592], [1.021, 2.878, 5.462], [1.15, 9.013, 8.622], [5.578, 2.584, 12.467], [6.214, 6.495, 9.425], [2.187, 6.271, 8.115], [0.483, 4.129, 12.095], [4.068, 2.393, 11.91], [5.723, 0.973, 8.402], [9.536, 8.29, 9.983], [2.605, -0.085, 10.269], [6.803, 7.678, 8.475], [1.872, 5.429, 5.649], [10.202, 9.527, 9.106], [5.679, 7.827, 7.306], [3.281, 1.077, 12.457], [5.149, 3.364, 6.375], [10.038, 2.383, 5.982], [9.385, 9.998, 7.825], [8.171, 4.303, 7.803], [5.798, 0.552, 6.82], [4.184, 2.268, 10.28], [9.48, 3.697, 8.551], [8.848, 3.365, 5.442], [9.586, 1.695, 12.228], [4.233, 8.568, 7.111], [8.132, 8.533, 10.789], [9.446, 3.135, 10.059], [7.244, 10.468, 6.441], [8.555, 5.945, 5.671], [9.135, 7.288, 6.391], [3.172, 3.643, 12.382], [5.384, 2.369, 9.188], [8.223, 7.359, 7.75], [0.26, 7.228, 6.568], [1.817, 6.752, 6.604], [8.934, 8.699, 5.589], [9.841, 0.151, 11.759], [1.424, 0.688, 22.731], [5.531, 4.124, 19.124], [4.018, 2.438, 21.646], [0.592, 7.66, 19.052], [9.267, 5.938, 21.623], [6.816, 9.436, 19.403], [2.902, 4.186, 21.351], [7.101, 7.884, 17.53], [8.147, 4.189, 21.338], [10.811, 1.122, 15.719], [5.389, 2.442, 23.12], [7.831, 9.432, 23.156], [6.683, 0.686, 22.742], [6.365, 3.063, 16.444], [4.019, 5.94, 21.643], [8.232, 2.384, 17.63], [9.265, 9.438, 21.622], [2.576, 2.435, 23.167], [9.238, 2.43, 15.783], [4.752, 4.58, 17.266], [9.642, 0.708, 17.471], [6.684, 4.188, 22.74], [10.633, 2.437, 23.098], [1.428, 4.185, 22.733], [6.8, 5.811, 18.959], [2.036, 7.653, 17.532], [4.37, 2.42, 19.512], [5.428, 0.694, 21.161], [5.429, 7.688, 21.159], [7.832, 5.938, 23.154], [2.574, 5.938, 23.16], [9.673, -0.101, 14.625], [8.148, 7.687, 21.335], [10.676, 0.691, 21.141], [9.432, 2.362, 19.454], [1.532, 5.664, 18.924], [10.676, 7.692, 21.143], [9.6, 6.014, 19.541], [1.617, 9.486, 19.24], [6.685, 7.685, 22.738], [8.427, 6.133, 17.744], [7.832, 2.439, 23.156], [1.428, 7.689, 22.731], [4.218, 5.963, 19.436], [4.017, 9.441, 21.642], [5.388, 9.441, 23.114], [4.276, 9.346, 19.367], [2.573, 9.438, 23.164], [2.958, 9.508, 17.573], [4.598, 7.473, 17.269], [5.615, 0.737, 19.015], [6.833, 2.633, 19.1], [10.634, 5.939, 23.097], [5.388, 5.939, 23.119], [1.4, 2.535, 18.848], [5.692, 7.712, 19.06], [2.279, 4.454, 16.435], [3.04, 5.885, 17.6], [9.224, 4.27, 17.651], [10.732, 4.089, 19.073], [9.265, 2.439, 21.623], [0.533, 0.739, 19.031], [2.9, 0.69, 21.348], [10.676, 4.186, 21.145], [8.0, 6.527, 15.831], [2.903, 7.692, 21.35], [5.426, 4.192, 21.16], [1.727, 2.447, 15.26], [10.632, 9.444, 23.096], [8.147, 0.687, 21.345], [6.031, 7.823, 15.336], [8.323, 9.493, 17.981], [4.879, 7.446, 15.894], [7.157, 0.638, 17.616], [8.348, -0.423, 14.859], [2.66, 3.305, 15.78], [9.588, 9.533, 19.536], [4.043, 2.986, 15.647], [3.802, 7.053, 15.114], [8.115, 9.028, 15.778], [1.543, 0.356, 17.14], [3.114, 9.28, 15.5], [1.301, 2.044, 10.982], [7.344, 0.353, 14.37], [3.246, 8.275, 14.619], [9.678, 7.782, 17.682], [7.324, 7.744, 15.945], [5.086, 3.523, 16.385], [4.54, 0.35, 17.305], [8.412, 3.153, 14.121], [5.656, 0.434, 15.528]]}, "run_times": ["melt and quench of 2 cells with the learned potential PET-MAD, 64 runs (163 atoms): 2,008 to 6,392 s each on 4 vCPUs (AMD EPYC, Intel Xeon).", "r²SCAN relaxation, 120 runs (163 atoms): 135 to 1,587 s each on 16 vCPUs (AMD EPYC, Intel Xeon).", "HSE06 single point, 3 runs (163 atoms): 745 to 1,022 s each on 16 vCPUs (Intel Xeon)."]}